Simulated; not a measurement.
{"formula": "Ti2PdAu", "space_group": "P4/mmm", "property": "magnetic ground state among collinear orders", "method": {"name": "r²SCAN", "program": "dft", "known_error": "On metals with no moment on V to Ni or in an f shell in our tests, it told rightly whether a magnet has a net moment or is an antiferromagnet in 4 of 7, gave moments to 7 of 18 that have no magnetic order, and made weak magnets' moments several times too large. Its competing phases and elements may have used any of our builds. Put on one zero, their energies agreed within 0.13 meV per atom in nine of ten, but about one magnetic run in fifty ended in another state."}, "notes": ["The moments are spins alone, and a site's is that within a sphere whose radius is about 0.4 of its atom's shortest bond.", "The values with spin–orbit coupling rest on a further run, with no atom moved and the spins started along c. All the others leave it out.", "r²SCAN can give a metal moments that are too large, or that the real one lacks, and can choose the wrong order."], "caution": "Some of these results are doubtful; see the notes after them.", "structure": {"cell": {"a": 2.867, "c": 7.861}, "sites": [["Ti", "2g", 0, 0, 0.2422], ["Pd", "1c", 0.5, 0.5, 0], ["Au", "1d", 0.5, 0.5, 0.5]], "relaxed_in": "r²SCAN", "starting_structure": "a calculated one from the Alexandria database"}, "values": {"magnetic_order": "antiferromagnetic", "kind_of_order_is_decided_in_this_method": true, "net_moment_μB_per_formula_unit": 0.0, "site_moments_μB": {"Ti": [0.73, -0.73]}, "with_spin_orbit": {"sizes_of_spin_moments_μB": {"Ti": 0.73}}, "without_it_on_the_same_k_points": {"sizes_of_spin_moments_μB": {"Ti": 0.73}}, "list_of_orders": [{"order": "the ground state's order (spins opposed in none of the Ti–Ti pairs at 2.87 Å, all at 3.81 Å and 1/5 at 4.06 Å)", "energy_meV_per_magnetic_atom": -7.6}, {"order": "spins opposed in none of the Ti–Ti pairs at 2.87 Å, all at 3.81 Å and none at 4.06 Å", "energy_meV_per_magnetic_atom": -4.2}, {"order": "spins opposed in none of the Ti–Ti pairs at 2.87 Å, none at 3.81 Å and 1/5 at 4.06 Å", "energy_meV_per_magnetic_atom": -1.0}, {"order": "parallel spins", "energy_meV_per_magnetic_atom": 0}]}, "ground_state": {"method": "r²SCAN", "program": "dft", "energy_above_hull_meV_per_atom": 60}, "notes_on_the_results": {"notes": ["By their coarse meshes of k-points, the list's energies can be several meV off.", "Spins are parallel out to 2.87 Å, and opposed in all of the Ti–Ti pairs at 3.81 Å and in 1/5 at 4.05 Å. The spins form alternating (001) layers, 3.8 to 4.1 Å apart.", "This is the lowest state found from 14 collinear starts. The list's distances and energies, per Ti, are from rougher runs with fewer k-points, on the structure relaxed from parallel spins. With the two compared states relaxed and with the full k-points, this state lies 6.8 meV per Ti below parallel spins. The list leaves out further states, from +12.0 up."]}}